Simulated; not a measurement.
{"property": "capture of carriers at a defect's level", "host": "monoclinic ZrO₂", "formula": "ZrO2", "space_group": "P2_1/c", "defect": "Cl on a site of O", "symbol": "Cl_O", "level": "(+2/+1)", "lies_on": "site 2 of O's 2 kinds (3 Zr at a mean 2.09 Å in the crystal)", "series": ["Capture at the levels of Cl_O in monoclinic ZrO₂", "Capture at the (+2/+1) level of Cl_O in monoclinic ZrO₂, alone and with a neighbouring defect", "Capture at the (+2/+1) level of defects on a site of O in monoclinic ZrO₂", "Capture at the (+2/+1) level of Cl on an anion's site, in several hosts"], "method": "Every value is calculated by DFT, and not measured, in our plane-wave PAW DFT code. Each is under its method's name: the screened hybrid HSE06; DD-r²SCAN, which is r²SCAN with a share of 1/ε∞ = 0.206 of unscreened exact exchange; the middle-range hybrid HISS; or plain r²SCAN, whose gap is too narrow. The cell has 144 sites, on r²SCAN's lattice, with one mean-value k-point and smooth cutoffs centred on 510 eV (HSE06 and HISS) and 540 eV (DD-r²SCAN and r²SCAN). Each charge's start came from a search of many sites, shapes and spins in r²SCAN and HSE06, on an earlier build. HSE06 relaxed those starts. To find two states that a downhill path joins, one charge's structure is then given the other charge and relaxed. Each method relaxed both states at those spins, and followed each along the line through the minima, with closed shells kept unpolarised. Lower electronic states were searched for at both minima's structures, and not at the other points. The points take a looser SCF tolerance than the default, which moved a test's energy by under 0.2 meV. Where the carrier leaves its orbital on the defect, the difference of the two curves is extended as a straight line. Levels have Kumagai and Oba's correction (Phys. Rev. B 89, 195205), and count from that method's own band edges. The ions beyond the cell are added, as a second vibration that a point charge displaces, to the relaxation energies, Huang–Rhys factors, light, barriers and cross-sections. Cross-sections follow Alkauskas, Yan and Van de Walle (Phys. Rev. B 90, 075202), on each method's anharmonic curves. All take HSE06's electron–phonon coupling with the bands within 26 meV of the edge, uncorrected for the cell's charge, and a point charge's Sommerfeld factor at HSE06's harmonic mean mass. That analysis is by our own code. There is no spin–orbit coupling, dispersion term, vibrational entropy or narrowing of the gap by vibrations.", "lab_check": {"result": "This kind missed most of the marks that were set before it was compared with measurements. Only its levels passed. The figures are HSE06's, mostly for Si, Ge and GaN, and no gate oxide or silicon nitride was checked.", "levels": "Passed in HSE06 and DD-r²SCAN, and missed in the other two. 55 of 57 were found, and missed by 0.13 eV on average (10% of the gap), and by up to 0.67. DD-r²SCAN's missed by 0.13, HISS's by 0.18 and r²SCAN's by 0.28. Differences within a host missed by 0.14 eV, which is 90% of their mean size, though those over 0.2 eV had the right sign in 93% of pairs. The only three in oxides (Ga₂O₃ and ZnO) were all about 0.4 eV too shallow (34 to 71% of their depth). HSE06's gaps of GaN and AlN are 8% too narrow, and the other hybrids' 5 to 16% too wide. Oxides' gaps may be further off.", "relaxation_energies": "Missed. 20 were too large by 0.17 eV on average (53% of the measured mean), as an offset and not a factor, and the other hybrids' were larger still. In GaN about 0.07 eV of that comes from how the measured ones are defined. Changes within a host were good to 28%, and those over 0.1 eV had the right sign in 96% of pairs. Ten phonon energies were 37% too low, largely as they leave out the ions beyond the cell.", "light": "Missed. All 16 energies were too low, by 0.45 eV on average (17%; DD-r²SCAN's missed by 12% and HISS's by 11%) and by up to 1.3 in ZnO, though changes over 0.2 eV within a host all had the right sign. Ten widths in GaN were within 11% on average, but their order was unreliable.", "cross_sections": "Missed badly. 30 of 44 got a value. The 16 that release under three times their relaxation energy were off by a median factor of 10, and by up to 10⁵. The other 14 were off by a median factor of about 6,000, and by up to 10¹⁰ or more, nearly all too low, as were all 7 at attractive centres.", "barriers": "Missed. The cross-sections' own had a value for only 11, which missed by 0.02 eV on average, or as much as their size. Of the 16 classical barriers on the curves, 8 were under 0.1 eV, and the rest were 0.12 to 2.3 eV. So a high barrier or a small cross-section here doesn't show that the real capture is slow."}, "known_error": "A random sample, of 69 levels of 25 defects, was repeated in HSE06 in a cell about twice as large, at one k-point. In gaps over 2 eV the levels moved by 0.3% of the gap on average, the relaxation energies by 1.5% of their mean and the barriers by 5% of theirs. In narrower gaps those were 1.3%, 7% and 27%, the last mostly in a few cases. Cross-sections typically moved under twofold, but at worst by over 10⁵ (in Ge). By the later, fuller set of those repeats, about one in nine distances between the minima, and one in seven Huang–Rhys factors, moved by 10% or more. Searching 26 crossings in all coordinates changed their barriers by about 20% of their mean, and lowered 5 by over 0.1 eV. In a small cell, VASP's HSE06 repeated 172 sums of the two relaxation energies to 0.3% of their mean in the wider gaps, and to 0.5% in the narrower. In one more it ended in another electronic state, and was 55% higher. A barrier that rests on an extended curve is rough. Searching 61 defects again, with three times the random moves, found a lower state at 7 of their 183 stable charges (4%).", "definitions": "Q is the mass-weighted distance along the straight line from the higher charge's minimum (x = 0) to the lower's (x = 1). A charge's relaxation energy is its energy at the other's structure above its own minimum. Its phonon energy is from the cell's curvature along Q about that minimum, and its Huang–Rhys factor counts the phonons in its relaxation. A barrier on the curves is the least classical energy at which the two states meet, with the carrier at its band's edge. Tunnelling or a crossing off the line can make a real activation energy far lower, and a repulsive centre's field adds to it. Marcus's is (released − λ)²/4λ, for the mean relaxation energy λ, where the two are within twofold. A capture is inverted if it releases more than the final charge's relaxation energy. Light's energies are vertical ones, between the level and that band's edge. They're given where they lie in the gap and both charges keep the carrier on the defect, and don't show that it glows. A width is at half height, for a Gaussian. It takes one vibration along the line for all those in the cell, and so is narrower than they would give wherever soft and stiff ones both take part. A cross-section is for direct capture by many phonons alone, into one final structure, and is the coefficient over √(3kT/m), with the density-of-states mass. It leaves out capture through excited or hydrogen-like states, other vibrations, Auger capture and light, so a real one can be far larger. The carrier is taken to be in its band, though many oxides trap holes by themselves. A host's atom between the sites, with an empty site beside it, has sometimes just swung aside by about 1 Å, with its bonds whole. A small v is a vacancy.", "notes_with_values_in_HSE06_unless_they_name_another_method": ["In this host HSE06 traps a hole with no defect, about 0.18 eV from its band's edge. So a defect binds one only by as much as its level is deeper than that.", "Some of these results are doubtful; see the notes after them."], "band_gap_eV": {"HSE06": 5.29, "DD-r²SCAN": 6.01, "HISS": 6.14, "r²SCAN": 4.15}, "level_above_valence_band_eV": {"HSE06": 0.42, "DD-r²SCAN": 0.81, "HISS": 0.89, "r²SCAN": -0.21}, "distance_between_the_minima_u½Å": {"HSE06": 3.31, "DD-r²SCAN": 3.21, "HISS": 3.31, "r²SCAN": 2.59}, "longest_move_of_an_atom_Å": {"HSE06": 0.36, "DD-r²SCAN": 0.31, "HISS": 0.33, "r²SCAN": 0.25}, "part_of_each_relaxation_energy_from_ions_beyond_the_cell_eV": 0.27, "states": [{"charge": 2, "net_spin_μB": 1, "structure_in_HSE06": "One Cl lies 0.94 Å from a 3-fold site of O, with 8 O at 2.40 to 2.98 Å and 4 Zr at 2.45 to 2.95 Å. Only an atom's twelve nearest neighbours are counted, and others may be as near as the last.", "relaxation_is_a_rough_one_from_an_extended_curve_in": "HSE06, DD-r²SCAN, HISS and r²SCAN", "relaxation_energy_eV": {"HSE06": 1.2, "DD-r²SCAN": 1.19, "HISS": 1.39, "r²SCAN": 0.8}, "phonon_energy_meV": {"HSE06": 27, "DD-r²SCAN": 29, "HISS": 30, "r²SCAN": 23}, "Huang_Rhys_factor": {"HSE06": 37.0, "DD-r²SCAN": 35.0, "HISS": 41.0, "r²SCAN": 27.0}}, {"charge": 1, "net_spin_μB": 0, "structure_in_HSE06": "One Cl lies 0.61 Å from a 3-fold site of O, with 3 Zr at 2.43 to 2.60 Å and 9 O at 2.64 to 3.10 Å. Only an atom's twelve nearest neighbours are counted, and others may be as near as the last.", "relaxation_energy_eV": {"HSE06": 1.42, "DD-r²SCAN": 1.42, "HISS": 1.51, "r²SCAN": 1.02}, "phonon_energy_meV": {"HSE06": 31, "DD-r²SCAN": 32, "HISS": 32, "r²SCAN": 31}, "Huang_Rhys_factor": {"HSE06": 40.0, "DD-r²SCAN": 39.0, "HISS": 42.0, "r²SCAN": 27.0}}], "electron_capture": {"reaction": "Cl_O(+2) + e⁻ → Cl_O(+1)", "centre": "attractive", "energy_released_eV": {"HSE06": 4.87, "DD-r²SCAN": 5.2, "HISS": 5.25, "r²SCAN": 4.36}, "barrier_on_the_curves_eV": {"DD-r²SCAN": "over 2.5", "HISS": "over 2.5"}, "Marcus's_barrier_eV": {"HSE06": 2.44, "DD-r²SCAN": "over 2.5", "HISS": 2.49, "r²SCAN": "over 2.5"}, "emitted_light_eV": {"HSE06": 3.46, "DD-r²SCAN": 3.78, "HISS": 3.74, "r²SCAN": 3.34}, "its_width_at_0_K_eV": {"HSE06": 0.57, "DD-r²SCAN": 0.57, "HISS": 0.58, "r²SCAN": 0.54}, "doubts_on_the_cross_section": "In HSE06 the capture releases over three times its relaxation energy, where one vibration gives far too little, and other routes usually take over. An attractive centre often captures much faster through its hydrogen-like states.", "direct_multiphonon_cross_section_at_300_K_cm²": {"HSE06": "under 1e-24", "DD-r²SCAN": "under 1e-24", "HISS": "under 1e-24", "r²SCAN": "under 1e-24"}, "in_HSE06": {"coupling_eV_per_u½Å": 0.005, "coupling_taken_at": "Cl_O(+2)", "Sommerfeld_factor_at_300_K": 19.0}}, "hole_capture": {"reaction": "Cl_O(+1) + h⁺ → Cl_O(+2)", "centre": "repulsive", "energy_released_eV": {"HSE06": 0.42, "DD-r²SCAN": 0.81, "HISS": 0.89, "r²SCAN": -0.21}, "barrier_rests_on_an_extended_curve_in": "HSE06, DD-r²SCAN, HISS and r²SCAN", "barrier_on_the_curves_eV": {"DD-r²SCAN": 0.04, "HISS": 0.05}, "Marcus's_barrier_eV": {"HSE06": 0.15, "DD-r²SCAN": 0.05, "HISS": 0.05, "r²SCAN": 0.35}, "absorbed_light_that_frees_the_carrier_eV": {"HSE06": 1.83, "DD-r²SCAN": 2.23, "HISS": 2.4, "r²SCAN": 0.81}, "direct_multiphonon_cross_section_at_300_K_cm²": {"HSE06": 1.4e-18, "DD-r²SCAN": 7.3e-17, "HISS": 4.1e-17, "r²SCAN": 2.6e-22}, "its_range_among_the_hybrids_in_decades": 1.7, "in_HSE06": {"coupling_eV_per_u½Å": 0.046, "coupling_taken_at": "Cl_O(+2)", "Sommerfeld_factor_at_300_K": 0.0033, "coefficient_at_300_K_cm³_per_s": 9.1e-12, "cross_section_cm²": {"150 K": 2.4e-20, "450 K": 9.7e-18}, "its_activation_energy_near_300_K_eV": 0.14}}, "agreement_between_methods": {"the_level_lies": {"in the gap's lower half": "HSE06, DD-r²SCAN and HISS", "outside the gap": "r²SCAN"}, "the_lower_barrier_on_the_curves_is": {"the hole's": "HSE06, DD-r²SCAN, HISS and r²SCAN"}, "the_electron's_capture_is": {"inverted": "HSE06, DD-r²SCAN, HISS and r²SCAN"}, "the_hole's_capture_is": {"not inverted": "HSE06, DD-r²SCAN, HISS and r²SCAN"}, "range_of_λ_among_the_hybrids_as_percent_of_its_mean": 11}, "atoms_in_HSE06": {"orbital_that_takes_the_carrier": "By Löwdin's projections at x = 0.5 and one k-point, which can make like atoms differ, it has 58% on O1 (mostly p), 11% on Cl1 (mostly p), 8% on O5 (mostly p) and 5% on O4 (mostly p), and 4% on the half of the atoms that is furthest from the defect.", "bonds_and_near_distances_that_change_most_Å_from_+2_to_+1": ["Zr3–Cl1 2.917 → 2.596", "Cl1–O1 2.40 → 2.71", "Zr4–Cl1 2.954 → 3.212", "Zr4–O1 2.192 → 2.051", "O6–Zr4 2.151 → 2.279", "O1–Zr5 2.153 → 2.042", "O3–Zr1 2.268 → 2.359"], "columns": "atom | place at x = 0, in Å from the defect's middle | move to x = 1, in Å | moments at x = 0 and 1, in μB | Bader charges likewise", "nearest_atoms": ["Cl1 | 0.00 0.00 0.00 | -0.04 0.04 0.35 | 0.15 0.00 | -0.59 -0.69", "O1 | 0.27 1.38 -1.94 | 0.05 0.03 -0.01 | 0.69 0.00 | -0.90 -1.33", "Zr1 | 1.14 2.17 0.07 | 0.00 -0.03 -0.07 | 0.01 0.00 | 2.67 2.68", "Zr2 | -2.26 -0.87 0.54 | -0.02 -0.02 0.00 | 0.00 0.00 | 2.67 2.66", "O2 | -0.94 -2.42 -0.11 | 0.00 0.01 0.00 | 0.00 0.00 | -1.32 -1.33", "O3 | 1.95 0.88 1.76 | 0.07 -0.02 0.02 | 0.00 0.00 | -1.40 -1.39", "Zr3 | 0.56 -0.37 2.84 | -0.01 0.00 0.01 | 0.01 0.00 | 2.71 2.70", "Zr4 | 1.45 -0.37 -2.54 | -0.07 0.11 0.04 | 0.00 0.00 | 2.74 2.73", "Zr5 | -1.64 2.36 -2.09 | 0.14 -0.04 -0.01 | 0.00 0.00 | 2.73 2.73", "O4 | 0.63 0.37 -4.38 | 0.02 -0.05 -0.06 | 0.03 0.00 | -1.32 -1.33", "O5 | -0.34 3.78 -2.79 | -0.03 0.11 0.00 | 0.06 0.00 | -1.31 -1.33", "O6 | 2.48 -1.84 -3.73 | 0.00 -0.01 0.01 | 0.00 0.00 | -1.38 -1.39"]}, "curves_in_HSE06": {"columns": "x | Q in u½Å | the cell's energy in eV above its own minimum, of Cl_O(+2) | of Cl_O(+1). Brackets mark a point that the curve leaves out, as one charge's electrons are changing their state there or before it, and a dash one that wasn't obtained.", "points": ["-1.51 | -5.00 | 2.611 | 7.012", "-1.13 | -3.73 | 1.412 | 5.074", "-0.76 | -2.50 | 0.614 | 3.470", "-0.39 | -1.29 | 0.156 | 2.180", "0.00 | 0.00 | 0.000 | 1.145", "0.25 | 0.83 | 0.059 | 0.652", "0.50 | 1.66 | 0.225 | 0.295", "0.75 | 2.49 | (0.458) | 0.075", "1.00 | 3.31 | (0.595) | 0.000", "1.34 | 4.45 | (0.745) | 0.153", "1.67 | 5.54 | (1.192) | 0.622", "1.99 | 6.59 | (1.972) | 1.427", "2.30 | 7.62 | – | 2.633"]}, "host_crystal": {"primitive_cell_Å": ["5.1534 0.0000 -0.0098", "0.0000 5.2249 0.0000", "-0.8617 0.0000 5.2606"], "supercell_matrix": [[-1, -2, -1], [1, -2, 1], [-2, 1, 1]], "nearest_image_Å": 12.5, "means_over_directions_in_r²SCAN": {"optical_permittivity": 4.86, "static_permittivity": 20.1, "mean_longitudinal_optical_phonon_meV": 87}, "masses_of_one_band_and_valley_in_HSE06": {"electron": {"density_of_states": 3.1, "harmonic_mean": 1.4}, "hole": {"density_of_states": 3.3, "harmonic_mean": 2.6}}}, "notes_on_the_results": {"notes_with_values_in_HSE06_unless_they_name_another_method": ["Cl_O(+2) is never the lowest charge (a negative U), by at least 0.18 eV: +3 and +1 are equal at 0.59 eV from the valence band's edge.", "In r²SCAN the level lies outside the gap, so one of the two charges would give up its carrier to a band.", "With no defect, this host traps two holes in HSE06 as an O–O bond, and this level is little deeper than that, if at all. "]}, "run_times": ["HSE06 relaxation and search for lower electronic states in our DFT code, 3 runs (144 atoms): 22 to 34 s each on one H100.", "HSE06 in our DFT code: both charges' relaxations, the points of both curves, and the searches for lower electronic states (144 atoms): 178 s on one H100.", "HSE06 relaxation of the perfect supercell, and band edges in the primitive cell, in our DFT code (144 atoms): 16 s on one H200.", "HSE06 electron–phonon couplings with the band edges in our DFT code (144 atoms): 96 s on one H100.", "DD-r²SCAN in our DFT code: both charges' relaxations, the points of both curves, and the searches for lower electronic states (144 atoms): 222 s on one H100.", "DD-r²SCAN relaxation of the perfect supercell, and band edges in the primitive cell, in our DFT code (144 atoms): 24 s on one H200.", "HISS in our DFT code: both charges' relaxations, the points of both curves, and the searches for lower electronic states (144 atoms): 221 s on one H100.", "HISS relaxation of the perfect supercell, and band edges in the primitive cell, in our DFT code (144 atoms): 33 s on one H200.", "r²SCAN in our DFT code: both charges' relaxations, the points of both curves, and the searches for lower electronic states (144 atoms): 855 s on 32 vCPUs (AMD EPYC 9755).", "r²SCAN relaxation of the perfect supercell, and band edges in the primitive cell, in our DFT code (144 atoms): 12 s on 32 vCPUs (AMD EPYC)."]}